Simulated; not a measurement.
{"formula": "FeCoIr2", "space_group": "I4/mmm", "property": "relaxed structure and formation energy", "method": {"name": "r²SCAN", "program": "dft", "known_error": "On magnetic metals in our tests, it missed measured formation enthalpies by 0.08 eV per atom and volumes by 2% on average. Its competing phases and elements may have used any of our builds. Put on one zero, their energies agreed within 0.13 meV per atom in nine of ten, but about one magnetic run in fifty ended in another state."}, "notes": ["A learned potential took the relaxation's first steps, and DFT finished it. No distortion of lower symmetry was looked for, except any that an order of spins or orbitals brings, so the crystal may be unstable against one.", "The values with spin–orbit coupling rest on a further run, with no atom moved and the spins started along c. All the others leave it out.", "The hull is built from a list of measured and predicted phases of these elements, in the same method. Most of those were relaxed by a learned potential and then loosely by DFT, which in a few left the potential's cell as it was.", "In our tests the cohesive energies of 22 transition metals missed by 0.4 eV per atom on average, and a compound carries its elements' errors in proportion.", "The states at the Fermi level are averaged over about 0.1 eV.", "The formation energy is relative to ferromagnetic bcc Fe, ferromagnetic fcc Co (lower in r²SCAN than its usual form) and fcc Ir.", "Our list of phases has no other structure of this formula, so none was compared.", "r²SCAN puts the magnetic metals Cr, Fe and Co too low in energy beside many of their compounds, so one that has been made can seem unstable, most of all where that element is among its competing phases. In our tests, the formation energies of CoSb, Co₂P, Zr₂Co, HfCo₂, FeGe, FeSi and Cr₃Si lay about 0.1 to 0.2 eV per atom above measured ones, but those of Pt's alloys with Cr or Fe (CrPt₃, FePt, FePt₃ and Fe₃Pt) lay about as far below.", "r²SCAN can give a metal moments that are too large, or that the real one lacks, and can choose the wrong order."], "values": {"formation_energy_eV_per_atom": -0.05, "energy_above_hull_meV_per_atom": 69, "cohesive_energy_eV_per_atom": 5.96, "band_gap_eV": 0.0, "states_at_fermi_level_per_eV_per_atom": 0.88, "unenhanced_sommerfeld_coefficient_mJ_per_K2_per_mol_of_atoms": 2.07, "density_g_per_cm3": 16.0, "volume_Å3_per_atom": 12.95, "magnetic_order": "antiferromagnetic", "kind_of_order_is_decided_in_this_method": true, "net_moment_μB_per_formula_unit": 0.0, "formation_energy_with_spin_orbit_eV_per_atom": -0.052, "band_gap_with_spin_orbit_eV": 0.0, "states_at_fermi_level_with_spin_orbit_per_eV_per_atom": 0.92, "dimensions_of_bonding": 3, "is_polar": false, "nearest_neighbours_Å": {"Co–Ir": 2.61, "Fe–Ir": 2.61}, "neighbours": {"Fe": "8 Ir at 2.61 Å and 4 Co at 2.69 Å [cuboctahedron]", "Co": "8 Ir at 2.61 Å and 4 Fe at 2.69 Å [cuboctahedron]", "Ir": "4 Fe at 2.61 Å, 4 Co at 2.61 Å and 4 Ir at 2.69 Å [cuboctahedron]"}, "shortest_distances_of_other_pairs_Å": {"Fe–Fe": 3.81, "Co–Co": 3.81}, "lowest_mixture_of_other_formulas": [{"formula": "FeIr7", "space_group": "Fm-3m", "share_of_atoms": 0.571, "formation_energy_eV_per_atom": -0.071, "structure_is_from": "Alexandria"}, {"formula": "Fe3Co4", "space_group": "I4/mmm", "share_of_atoms": 0.417, "formation_energy_eV_per_atom": -0.189, "structure_is_from": "Alexandria"}, {"formula": "Co", "share_of_atoms": 0.012}], "energy_above_that_mixture_meV_per_atom": 69}, "structure": {"cell": {"a": 3.807, "c": 7.149}, "sites": [["Fe", "2a", 0, 0, 0], ["Co", "2b", 0, 0, 0.5], ["Ir", "4d", 0, 0.5, 0.25]], "relaxed_in": "r²SCAN", "before_relaxation": {"source": "a calculated one from the Alexandria database", "space_group": "I4/mmm", "cell": {"a": 3.776, "c": 7.211}, "sites": [["Fe", "2a", 0, 0, 0], ["Co", "2b", 0, 0, 0.5], ["Ir", "4d", 0, 0.5, 0.25]]}}, "run_times": {"relaxation_and_ground_state": ["The learned potential PET-OMat, first guess at the structure, which DFT may not use (4 atoms): 9 s on 4 vCPUs (AMD EPYC).", "r²SCAN single point, 11 runs: from 7 s (4 atoms, 864 k-points, light settings) to 45 s (8 atoms, 432 k-points, spin-polarised, light settings) on 4 vCPUs (Intel Xeon), summing to 3.7 min.", "r²SCAN single point, 4 runs (spin-polarised): from 18 s (16 atoms, 243 k-points, light settings) to 34 s (16 atoms, 216 k-points, light settings) on 16 vCPUs (Intel Xeon), summing to 95 s.", "r²SCAN relaxation, 2 runs (4 atoms, 800 k-points, spin-polarised): 27 s (7 steps) and 27 s (6 steps) on 4 vCPUs (Intel Xeon).", "r²SCAN relaxation, 4 runs (spin-polarised): from 16 s (4 atoms, 3,888 k-points, 5 steps) to 40 s (8 atoms, 384 k-points, 10 steps) on 16 vCPUs (Intel Xeon), summing to 1.7 min.", "r²SCAN single point with band energies (8 atoms, 810 k-points, bands at 332 k-points, spin-polarised): 32 s on 16 vCPUs (Intel Xeon).", "r²SCAN single point with density of states (8 atoms, 216 k-points, 1,728-point k-mesh for the density of states, spin-polarised): 39 s on 16 vCPUs (Intel Xeon).", "r²SCAN+SOC single point with density of states (8 atoms, 216 k-points, 1,728-point k-mesh for the density of states): 81 s on 16 vCPUs (Intel Xeon).", "Together these used 1.9 vCPU-hours."]}}